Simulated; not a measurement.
{"formula": "YCu2GeSi", "space_group": "I4mm", "property": "relaxed structure and formation energy", "method": {"name": "r²SCAN", "program": "dft", "known_error": "On alloys and other crystals with few anions or none in our tests, it missed measured formation enthalpies by 0.05 eV per atom and volumes by 1.5% on average. Its competing phases and elements may have used one too. Put on one zero, their energies agreed within 0.13 meV per atom in nine of ten, but about one magnetic run in fifty ended in another state."}, "notes": ["A learned potential took the relaxation's first steps, and DFT finished it. No distortion of lower symmetry was looked for, except any that an order of spins or orbitals brings, so the crystal may be unstable against one.", "The hull is built from a list of measured and predicted phases of these elements, in the same method. Most of those were relaxed by a learned potential and then loosely by DFT, which in a few left the potential's cell as it was.", "In our tests the cohesive energies of 22 transition metals missed by 0.4 eV per atom on average, and a compound carries its elements' errors in proportion.", "The states at the Fermi level are averaged over about 0.1 eV.", "Our list of phases has no other structure of this formula, so none was compared."], "values": {"formation_energy_eV_per_atom": -0.592, "energy_above_hull_meV_per_atom": 0, "cohesive_energy_eV_per_atom": 4.68, "band_gap_eV": 0.0, "states_at_fermi_level_per_eV_per_atom": 0.23, "unenhanced_sommerfeld_coefficient_mJ_per_K2_per_mol_of_atoms": 0.53, "density_g_per_cm3": 6.53, "volume_Å3_per_atom": 16.12, "magnetic_order": "none", "dimensions_of_bonding": 3, "is_polar": true, "nearest_neighbours_Å": {"Cu–Si": 2.36, "Ge–Si": 2.4, "Y–Ge": 3.07}, "neighbours": {"Y": "4 Ge at 3.07 Å, 4 Si at 3.07 Å and 8 Cu (4 at 3.17 and 4 at 3.27 Å)", "Cu": "2 Si at 2.36 Å, 2 Ge at 2.44 Å, 4 Cu at 2.83 Å and 4 Y (2 at 3.17 and 2 at 3.27 Å)", "Ge": "1 Si at 2.40 Å, 4 Cu at 2.44 Å and 4 Y at 3.07 Å", "Si": "4 Cu at 2.36 Å, 1 Ge at 2.40 Å and 4 Y at 3.07 Å"}, "shortest_distances_of_other_pairs_Å": {"Y–Y": 4.0, "Ge–Ge": 4.0, "Si–Si": 4.0}, "lowest_mixture_of_other_formulas": [{"formula": "YCu2Ge2", "space_group": "I4/mmm", "share_of_atoms": 0.5, "formation_energy_eV_per_atom": -0.552, "structure_is_from": "the Materials Project"}, {"formula": "YCu2Si2", "space_group": "I4/mmm", "share_of_atoms": 0.5, "formation_energy_eV_per_atom": -0.632, "structure_is_from": "the Materials Project"}], "energy_above_that_mixture_meV_per_atom": 0}, "structure": {"cell": {"a": 3.999, "c": 10.079}, "sites": [["Y", "2a", 0, 0, 0], ["Cu", "4b", 0, 0.5, 0.2437], ["Ge", "2a", 0, 0, 0.382], ["Si", "2a", 0, 0, 0.6199]], "relaxed_in": "r²SCAN", "before_relaxation": {"source": "a calculated one from the Open Quantum Materials Database", "space_group": "I4mm", "cell": {"a": 4.008, "c": 10.141}, "sites": [["Y", "2a", 0, 0, 0], ["Cu", "4b", 0, 0.5, 0.2441], ["Ge", "2a", 0, 0, 0.3827], ["Si", "2a", 0, 0, 0.6197]]}}, "notes_on_the_results": {"notes": ["The formation energy is relative to hcp Y (ferromagnetic in r²SCAN, unlike the real metal; the moments lower it by about 40 meV per atom), fcc Cu, diamond Ge and diamond Si.", "The relaxed crystal is itself among the listed phases, one built by analogy with a form of CeCu₂GeSi.", "No lower state came from starting with parallel spins."]}, "run_times": {"relaxation_and_ground_state": ["The learned potential PET-MAD, first guess at the structure, which DFT may not use (5 atoms): 11 s on 4 vCPUs (Intel Xeon).", "r²SCAN single point, 5 runs (5 atoms): from 8 s (400 k-points, spin-polarised, light settings) to 10 s (1,125 k-points) on 4 vCPUs (AMD EPYC), summing to 46 s.", "r²SCAN relaxation (5 atoms, 512 k-points, 5 steps): 10 s on 4 vCPUs (AMD EPYC).", "r²SCAN single point with band energies (5 atoms, 576 k-points, bands at 284 k-points): 14 s on 4 vCPUs (AMD EPYC).", "Together these used 5.4 vCPU-minutes."]}}